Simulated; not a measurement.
{"formula": "KNa9Tl3", "space_group": "C2/m", "property": "Bader charges", "method": {"name": "r²SCAN, with Bader's analysis of the density", "program": "our DFT code", "known_error": "In our tests on over 100 crystals, our DFT code's and VASP's mean charges of an element differed by 0.01 e in the median, and by about 0.3 e at most, in perchlorates, where our DFT code's match a calculation with all the electrons."}, "notes": ["Sites are numbered by element in the order of the structure's list, and are given only where an element's atoms differ by 0.05 e or more.", "A Bader charge is not an oxidation state: in a salt it's usually smaller, and in an alloy it also counts how the atoms share the space.", "Our own script averages the atoms' charges, and gives any maximum of the density on a bond between two like atoms of a non-metal or metalloid to those atoms.", "The values leave out spin–orbit coupling."], "caution": "Some of these results are doubtful; see the notes after them.", "structure": {"cell": {"a": 6.559, "b": 16.295, "c": 8.846, "beta": 111.8}, "sites": [["K", "2a", 0, 0, 0], ["Na", "2d", 0, 0.5, 0.5], ["Na", "8j", 0.1258, 0.3868, 0.2184], ["Na", "8j", 0.1537, 0.1749, 0.3338], ["Tl", "2c", 0, 0, 0.5], ["Tl", "4e", 0.25, 0.25, 0]], "relaxed_in": "r²SCAN", "starting_structure": "a calculated one from the Alexandria database"}, "values": {"mean_charges_e": null}, "ground_state": {"method": "r²SCAN", "program": "our DFT code", "energy_above_hull_meV_per_atom": 15, "magnetic_order": "ferromagnetic", "kind_of_order_is_decided_in_this_method": false}, "notes_on_the_results": {"notes": ["A run for this analysis departs from the ground state's: a moment differs by 0.26 μB. So one of the two isn't converged, or they are in different states. For that reason its figures, which follow, don't count as the crystal's values.", "Bader charges, in e, as each element's mean: K +0.68, Na +0.60 and Tl −2.03.", "Where an element's atoms differ, their charges by site are: Na1 +0.39, Na2 +0.61, Na3 +0.65, Tl1 −3.00 and Tl2 −1.55.", "The atoms' regions have mean volumes, in Å³, of: K 29.8, Na 17.6 and Tl 83.6.", "The remaining notes are on the crystal's structure and ground state.", "The magnetic order is undecided, since no order with opposed spins was tried. DFT often gives a metal weak moments that the real one lacks, so this one's may not be real."]}, "run_times": {"this_property": ["Our DFT code, r²SCAN single point with Bader charges, 2 runs (13 atoms, 240 k-points, spin-polarised): 93 s to 2.0 min each on 16 vCPUs (Intel Xeon)."]}}